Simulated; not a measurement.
{"formula": "La3Fe13B2", "space_group": "P6/mmm", "property": "relaxed structure and formation energy", "method": {"name": "r²SCAN", "program": "dft", "known_error": "On magnetic metals in our tests, it missed measured formation enthalpies by 0.08 eV per atom and volumes by 2% on average. Its competing phases and elements may have used any of our builds. Put on one zero, their energies agreed within 0.13 meV per atom in nine of ten, but about one magnetic run in fifty ended in another state."}, "notes": ["A learned potential took the relaxation's first steps, and DFT finished it. No distortion of lower symmetry was looked for, except any that an order of spins or orbitals brings, so the crystal may be unstable against one.", "The hull is built from a list of measured and predicted phases of these elements, in the same method. Most of those were relaxed by a learned potential and then loosely by DFT, which in a few left the potential's cell as it was.", "In our tests the cohesive energies of 22 transition metals missed by 0.4 eV per atom on average, and a compound carries its elements' errors in proportion.", "The states at the Fermi level are averaged over about 0.1 eV.", "A label such as La1 counts that element's sites, in the structure's order.", "Our list of phases has no other structure of this formula, so none was compared.", "r²SCAN puts the magnetic metals Cr, Fe and Co too low in energy beside many of their compounds, so one that has been made can seem unstable, most of all where that element is among its competing phases. In our tests, the formation energies of CoSb, Co₂P, Zr₂Co, HfCo₂, FeGe, FeSi and Cr₃Si lay about 0.1 to 0.2 eV per atom above measured ones, but those of Pt's alloys with Cr or Fe (CrPt₃, FePt, FePt₃ and Fe₃Pt) lay about as far below.", "r²SCAN can give a metal moments that are too large, or that the real one lacks, and can choose the wrong order."], "structure": {"cell": {"a": 5.209, "c": 11.163}, "sites": [["La", "1a", 0, 0, 0], ["La", "2e", 0, 0, 0.3278], ["Fe", "3g", 0.5, 0, 0.5], ["Fe", "4h", "1/3", "2/3", 0.3157], ["Fe", "6i", 0.5, 0, 0.1345], ["B", "2c", "1/3", "2/3", 0]], "relaxed_in": "r²SCAN", "before_relaxation": {"source": "a guess, made by putting other elements into another crystal's structure, and relaxing or resizing it with learned potentials", "space_group": "P6/mmm", "cell": {"a": 5.221, "c": 11.128}, "sites": [["La", "1a", 0, 0, 0], ["La", "2e", 0, 0, 0.3244], ["Fe", "3g", 0.5, 0, 0.5], ["Fe", "4h", "1/3", "2/3", 0.3169], ["Fe", "6i", 0.5, 0, 0.134], ["B", "2c", "1/3", "2/3", 0]]}}, "values": {"formation_energy_eV_per_atom": 0.023, "energy_above_hull_meV_per_atom": 110, "cohesive_energy_eV_per_atom": 4.69, "band_gap_eV": 0.0, "states_at_fermi_level_per_eV_per_atom": 0.61, "unenhanced_sommerfeld_coefficient_mJ_per_K2_per_mol_of_atoms": 1.45, "density_g_per_cm3": 7.37, "volume_Å3_per_atom": 14.57, "magnetic_order": "ferromagnetic", "kind_of_order_is_decided_in_this_method": true, "net_moment_μB_per_formula_unit": 29.25, "dimensions_of_bonding": 3, "is_polar": false, "nearest_neighbours_Å": {"Fe–B": 2.13, "Fe–Fe": 2.52, "La–Fe": 3.01}, "neighbours": {"La1": "12 Fe at 3.01 Å, 6 B at 3.01 Å and 2 La at 3.66 Å", "La2": "18 Fe (6 at 3.01, 6 at 3.24 and 6 at 3.38 Å) and 2 La at 3.66 and 3.85 Å", "Fe1": "8 Fe (4 at 2.55 and 4 at 2.60 Å) and 4 La at 3.24 Å [icosahedron]", "Fe2": "9 Fe (3 at 2.52, 3 at 2.55 and 3 at 3.01 Å) and 3 La at 3.01 Å", "Fe3": "2 B at 2.13 Å (90° apart), 6 Fe (2 at 2.52 and 4 at 2.60 Å) and 4 La (2 at 3.01 and 2 at 3.38 Å) [1 more Fe at 3.00 Å]", "B": "6 Fe at 2.13 Å and 3 La at 3.01 Å [BFe₆La₃ tricapped trigonal prism]"}, "lowest_mixture_of_other_formulas": [{"formula": "Fe", "share_of_atoms": 0.722}, {"formula": "LaB4", "space_group": "P4/mbm", "share_of_atoms": 0.139, "formation_energy_eV_per_atom": -0.623, "structure_is_from": "the Materials Project"}, {"formula": "La", "share_of_atoms": 0.139}], "energy_above_that_mixture_meV_per_atom": 110}, "notes_on_the_results": {"notes": ["The formation energy is relative to double hcp La, ferromagnetic bcc Fe and α-rhombohedral B.", "The relaxed crystal is itself among the listed phases, one built by analogy with a form of La₃Ni₁₃B₂."]}, "run_times": {"relaxation_and_ground_state": ["The learned potential PET-OMat, first guess at the structure, which DFT may not use (18 atoms): 12 s on 4 vCPUs (AMD EPYC).", "r²SCAN single point (18 atoms, 75 k-points, spin-polarised): 54 s on 4 vCPUs (Intel Xeon).", "r²SCAN single point, 4 runs (spin-polarised, light settings): from 21 s (18 atoms, 256 k-points) to 1.7 min (36 atoms, 128 k-points) on 16 vCPUs (Intel Xeon), summing to 3.3 min.", "r²SCAN relaxation, 4 runs (spin-polarised): from 35 s (18 atoms, 196 k-points, 6 steps) to 1.7 min (36 atoms, 72 k-points, 7 steps) on 16 vCPUs, summing to 3.9 min.", "r²SCAN single point (18 atoms, 256 k-points, light settings): 18 s on 4 vCPUs (Intel Xeon).", "r²SCAN single point, 20 runs (spin-polarised): from 7 s (18 atoms, 256 k-points, light settings) to 2.2 min (36 atoms, 128 k-points, light settings) on 16 vCPUs, summing to 13 min.", "r²SCAN single point with band energies (18 atoms, 600 k-points, bands at 104 k-points, spin-polarised): 53 s on 16 vCPUs (Intel Xeon).", "Together these used 5.6 vCPU-hours."]}}